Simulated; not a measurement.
{"formula": "La7Mo7O30", "space_group": "R-3", "property": "band gap", "method": {"name": "HSE06, without phonons or spin–orbit coupling", "program": "dft", "known_error": "In our one test on a magnet of a 4d or 5d metal HSE06's gap was about 2 eV wider than the measured one, and in 44 magnetic insulators of 3d metals it missed by 0.7 eV on average."}, "notes": ["An atomic sphere holds only a third to three quarters of a 4d or 5d ion's spin.", "The remaining notes are on the crystal's structure and ground state.", "The gap in r²SCAN+U may be too narrow, but a U on Mo or W can also open a gap in a crystal that is really a metal.", "r²SCAN+U can choose the wrong magnetic order, or give one to a crystal that really has none."], "caution": "Some of these results are doubtful; see the notes after them.", "structure": {"cell": {"a": 17.083, "c": 6.872}, "sites": [["La", "3a", 0, 0, 0], ["La", "18f", 0.0136, 0.2168, 0.3296], ["Mo", "3b", 0, 0, 0.5], ["Mo", "18f", 0.0088, 0.1964, 0.8291], ["O", "18f", 0.0373, 0.9279, 0.3048], ["O", "18f", 0.0421, 0.4224, 0.6622], ["O", "18f", 0.0522, 0.5936, 0.9738], ["O", "18f", 0.0558, 0.8832, 0.9595], ["O", "18f", 0.0951, 0.2391, 0.6396]], "relaxed_in": "r²SCAN+U (U = 2.7 eV on Mo)", "starting_structure": "a calculated one from the Materials Project"}, "values": {"band_gap_eV": 1.14, "gap_type": "direct", "valence_top_at": "Γ", "conduction_bottom_at": "Γ", "least_direct_gap_eV": 1.14, "sizes_of_the_largest_moments_within_atomic_spheres_μB": {"Mo": 1.6}}, "ground_state": {"method": "r²SCAN+U", "program": "dft", "energy_above_hull_meV_per_atom": 1, "band_gap_eV": 1.07, "magnetic_order": "ferromagnetic", "kind_of_order_is_decided_in_this_method": false}, "notes_on_the_results": {"notes": ["Both edges belong to the majority spin.", "HSE06 can hold up moments and open a false gap in a compound of a 4d or 5d metal that is really a metal, as many ruthenates and molybdates are.", "The remaining notes are on the crystal's structure and ground state.", "The magnetic order is undecided, since the lowest states are too close to rank with confidence.", "The gap depends on the order: in r²SCAN+U and on the same k-points, another state, with opposed spins and no net moment, has a gap that is 0.07 eV wider."]}, "run_times": {"this_property": ["HSE06 single point with band energies (44 atoms, 3×3×3 k-mesh, bands at 1 k-point, spin-polarised): 6.7 min on 32 vCPUs (AMD EPYC).", "PBEsol+U single point (44 atoms, 5 k-points, spin-polarised): 27 s on 4 vCPUs (AMD EPYC).", "HSE06 single point (44 atoms, 3×3×3 k-mesh, spin-polarised): 14 min on 16 vCPUs (AMD EPYC).", "Together these used 7.3 vCPU-hours."]}}